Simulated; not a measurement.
{"formula": "C7H8IN", "space_group": "P2_12_12_1", "property": "refractive index and optical absorption", "method": {"name": "r²SCAN+rVV10 by independent particles, moved to HSE06's gap, without excitons, local fields, phonons or spin–orbit coupling", "program": "dft", "known_error": "In our tests on three crystals of molecules or rare-gas atoms the refractive index was 6 to 9% too high, partly because their relaxed cells are denser than the measured ones."}, "notes": ["Local fields, which are strong in a molecule or a molecular ion, would lower the index most along its bonds, and can halve the birefringence. If p, d or f levels of I form a band edge, spin–orbit coupling mixes them, which can brighten a weak or forbidden transition, though not one that parity forbids.", "The onsets rest on HSE06's gap, which is too narrow in such crystals, and leave out excitons, which lower a real edge and so take back much of that error, or reverse it. In our two tests, that gap lay 0.3 and 0.4 eV above the measured edge of absorption.", "The remaining notes are on the crystal's structure and ground state.", "In a crystal of molecules, the gap in r²SCAN+rVV10 was typically 35 to 45% narrower than by G₀W₀ in our tests."], "structure": {"cell": {"a": 5.492, "b": 8.691, "c": 15.306}, "sites": [["C", "4a", 0.0292, 0.0042, 0.4226], ["C", "4a", 0.0228, 0.6374, 0.9329], ["C", "4a", 0.0477, 0.5194, 0.3994], ["C", "4a", 0.1081, 0.5324, 0.9944], ["C", "4a", 0.1344, 0.4146, 0.3384], ["C", "4a", 0.1491, 0.6623, 0.8555], ["C", "4a", 0.1743, 0.5478, 0.4771], ["H", "4a", 0.0774, 0.1985, 0.9774], ["H", "4a", 0.0326, 0.3942, 0.2788], ["H", "4a", 0.048, 0.8811, 0.4091], ["H", "4a", 0.121, 0.0804, 0.1132], ["H", "4a", 0.0636, 0.5557, 0.1336], ["H", "4a", 0.1457, 0.1982, 0.5539], ["H", "4a", 0.2104, 0.0546, 0.4261], ["H", "4a", 0.1267, 0.6436, 0.598], ["N", "4a", 0.0953, 0.662, 0.5338], ["I", "4a", 0.0049, 0.8172, 0.7633]], "relaxed_in": "r²SCAN+rVV10", "starting_structure": "a measured one from the Crystallography Open Database"}, "values": {"refractive_index_at_long_wavelengths": 1.84, "electronic_permittivity": 3.38, "refractive_index_at_589_nm": 1.89, "refractive_index_at_589_nm_by_polarisation": {"along a": 1.84, "along b": 1.87, "along c": 1.97}, "birefringence_at_long_wavelengths": 0.109, "birefringence_at_589_nm": 0.125, "abbe_number": 21, "onset_of_direct_absorption_at_1_per_μm_eV": 4.29, "onset_above_band_gap_eV": 0.13, "onset_of_direct_absorption_at_10_per_μm_eV": 4.4, "direct_absorption_at_589_nm_per_μm": 0, "efficiency_of_an_ideal_solar_cell_0.5_μm_thick_by_direct_absorption_percent": 0.0}, "ground_state": {"method": "r²SCAN+rVV10", "program": "dft", "energy_above_hull_meV_per_atom": 202, "magnetic_order": "none"}, "notes_on_the_results": {"notes": ["Every transition is moved up by 0.84 eV, which makes the least direct gap 4.26 eV, as in HSE06. The band gap in HSE06 is 4.16 eV, and without phonons nothing is absorbed between the two.", "The transition across r²SCAN+rVV10's least direct gap, at Γ, is forbidden or nearly so: its Kane energy 2|p|²/m is under 0.01 eV. The first transition at that point whose mean Kane energy is 1 eV or more lies 0.57 eV higher.", "The polarisations' onsets lie close together: their spread, from where one reaches 1 per μm to where all do, is 0.07 eV.", "Up to 11 eV, the mean ε₂, smoothed by 0.1 eV, has peaks of 4.7 at 5.2 eV, 3.8 at 6.2 eV, 3.7 at 7.8 eV and 2.8 at 9.8 eV.", "The remaining notes are on the crystal's structure and ground state.", "Its volume ends 7% smaller than in the measured structure from which it began. The calculation leaves out thermal and zero-point expansion."]}, "run_times": {"this_property": ["HSE06 single point with band energies (68 atoms, 8 k-points, bands at 5 k-points): 71 s on 32 vCPUs (Intel Xeon).", "r²SCAN+rVV10 single point with independent-particle optics (68 atoms, 30 k-points, 288 bands, k·p interpolation between the k-points): 61 s on 16 vCPUs (AMD EPYC).", "r²SCAN+rVV10 single point with independent-particle optics (68 atoms, 30 k-points, 1 k-point for the optics, 97 empty bands): 46 s on 16 vCPUs (AMD EPYC).", "Together these used 66 vCPU-minutes."]}}